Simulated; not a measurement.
{"formula": "BaHoFe2O5", "space_group": "Pmma", "property": "band gap and magnetic moments under pressure", "method": {"name": "r²SCAN+U (U = 2.5 eV on Fe), from cells of slightly less and more volume with the shape and atoms relaxed, at 0 K", "program": "our DFT code", "known_error": "In our tests of r²SCAN on nine mostly stiff crystals without moments, the gap's dE/d ln V was on average 1.0 eV from the measured one and its dE/dP 7 meV per GPa, though a soft crystal's error per GPa can be many times that, and those tests say nothing of a magnet's slopes; none of those tests used our PAW files with 4f in the core."}, "notes": ["With 4f held in the core, the band edges are those of the other electrons, and the real crystal may have a 4f level between them.", "The remaining notes are on the crystal's structure and ground state.", "Ho is calculated as trivalent, with its 4f electrons held in the core, so their moment and levels are left out. Its PAW file is pslibrary's, regenerated with an added f projector that was set by agreement with VASP.", "In our tests on oxides, the gap in r²SCAN with a U missed measured ones by 0.5 eV on average, and was about as often too wide as too narrow.", "r²SCAN+U can choose the wrong magnetic order, or give one to a crystal that really has none."], "caution": "The crystal's structure or ground state is in some doubt; see the notes after the results.", "values": {"gap_slope_with_pressure_meV_per_GPa": -19.1, "gap_slope_with_log_volume_eV": 2.65, "least_direct_gap_slope_with_log_volume_eV": 2.75, "log_moment_slope_with_log_volume": 0.17, "hydrostatic_bulk_modulus_GPa": 139}, "structure": {"cell": {"a": 8.042, "b": 3.836, "c": 7.548}, "sites": [["Ba", "2a", 0, 0, 0], ["Ho", "2c", 0, 0, 0.5], ["Fe", "2f", 0.25, 0.5, 0.2561], ["Fe", "2f", 0.25, 0.5, 0.7299], ["O", "2e", 0.25, 0, 0.3159], ["O", "2e", 0.25, 0, 0.6758], ["O", "2f", 0.25, 0.5, 0.0052], ["O", "4j", 0.0125, 0.5, 0.3144]], "relaxed_in": "r²SCAN+U (U = 2.5 eV on Fe)", "starting_structure": "a measured one from the Crystallography Open Database"}, "ground_state": {"method": "r²SCAN+U", "program": "our DFT code", "energy_above_hull_meV_per_atom": 14, "band_gap_eV": 1.34, "magnetic_order_without_4f_moments": "antiferromagnetic"}, "notes_on_the_results": {"notes": ["With 2% less and more volume (steps of 0.02 in ln V), and the shape and atoms relaxed, in the same magnetic order, the pressure changes by +2.89 and −2.66 GPa, which is a bulk modulus of 139 GPa. Each 1% of volume changes a by 0.28%, b by 0.21% and c by 0.52%.", "The r²SCAN+U gap changes by −52 meV when squeezed and by +54 meV when stretched, so dE/d ln V is 2.65 eV and dE/dP is −19.1 meV per GPa.", "The least direct gap changes by −53 meV when squeezed and by +57 meV when stretched, so its dE/d ln V is 2.75 eV and its dE/dP is −19.8 meV per GPa.", "The integral of the spin density's size, which is 0.91 μB per atom, changes by −0.35% when squeezed and by +0.34% when stretched, so d ln m/d ln V is 0.17.", "The remaining notes are on the crystal's structure and ground state.", "The lowest calculated mixture of competing phases rests on the fitted energy of Fe, with which that metal's compounds are usually off by 0.1 eV for each of its atoms, and seldom by over 0.3. Alloys and other metal-rich compounds of Fe are left out in r²SCAN+U, and one of them might lower the mixture."]}, "run_times": {"this_property": ["Our DFT code, r²SCAN+U relaxation in a fixed cell, 6 runs (36 atoms, 96 k-points, spin-polarised): from 48 s (2 steps) to 2.9 min (7 steps) on 16 vCPUs (AMD EPYC), summing to 11 min.", "Our DFT code, r²SCAN+U single point with band energies, 3 runs (36 atoms, 96 k-points, spin-polarised): from 58 s to 62 s (both of those: bands at 32 k-points) on 16 vCPUs (AMD EPYC), summing to 3.0 min.", "Together these used 3.8 vCPU-hours."]}}